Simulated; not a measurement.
{"formula": "RbAu2F7", "space_group": "C2/c", "property": "relaxed structure and formation energy", "method": {"name": "r²SCAN", "program": "our DFT code", "known_error": "On oxides and halides in our tests, it missed measured formation enthalpies by 0.07 eV per atom and volumes by 1% on average. Its competing phases and elements may have used any of our builds. Put on one zero, their energies agreed within 0.13 meV per atom in nine of ten, but about one magnetic run in fifty ended in another state."}, "notes": ["A learned potential took the relaxation's first steps, and DFT finished it. No distortion of lower symmetry was looked for, except any that an order of spins or orbitals brings, so the crystal may be unstable against one.", "The values with spin–orbit coupling rest on a further run, with no atom moved. All the others leave it out. In our tests on six compounds, our DFT code and VASP differed by 0.01 eV per atom on average in the coupling's effect on the formation energy.", "The hull is built from a list of measured and predicted phases of these elements, in the same method. Most of those were relaxed by a learned potential and then loosely by DFT, which in a few left the potential's cell as it was.", "In our tests the cohesive energies of 22 transition metals missed by 0.4 eV per atom on average, and a compound carries its elements' errors in proportion.", "A label such as F1 counts that element's sites, in the structure's order.", "The formation energy is relative to bcc Rb, fcc Au and F₂ molecules.", "Our list of phases has no other structure of this formula, so none was compared.", "In our tests on compounds of Rh, Ir, Pd, Pt or Au with oxygen or a halogen, the gap in r²SCAN was typically 30 to 50% narrower than HSE06's, which may itself be too wide.", "With spin–orbit coupling a gap in r²SCAN is usually too narrow, so it needn't be nearer the real one than the gap without."], "structure": {"cell": {"a": 11.186, "b": 10.187, "c": 7.46, "beta": 124.69}, "sites": [["Rb", "4e", 0, 0.1895, 0.25], ["Au", "8f", 0.1876, 0.3962, 0.8476], ["F", "4e", 0, 0.693, 0.25], ["F", "8f", 0.1292, 0.0296, 0.055], ["F", "8f", 0.1389, 0.4522, 0.4475], ["F", "8f", 0.2375, 0.2432, 0.7499]], "relaxed_in": "r²SCAN", "before_relaxation": {"source": "a guess, made by putting other elements into another crystal's structure, and relaxing or resizing it with learned potentials", "space_group": "C2/c", "cell": {"a": 11.086, "b": 10.513, "c": 7.268, "beta": 124.57}, "sites": [["Rb", "4e", 0, 0.1929, 0.25], ["Au", "8f", 0.1908, 0.4011, 0.8542], ["F", "4e", 0, 0.6842, 0.25], ["F", "8f", 0.1247, 0.0281, 0.0506], ["F", "8f", 0.1416, 0.4454, 0.4436], ["F", "8f", 0.2414, 0.2472, 0.766]]}}, "values": {"formation_energy_eV_per_atom": -1.631, "energy_above_hull_meV_per_atom": 2, "cohesive_energy_eV_per_atom": 3.01, "band_gap_eV": 2.33, "gap_is_direct": false, "least_direct_gap_eV": 2.37, "density_g_per_cm3": 5.82, "volume_Å3_per_atom": 17.47, "magnetic_order": "none", "formation_energy_with_spin_orbit_eV_per_atom": -1.654, "band_gap_with_spin_orbit_eV": 2.21, "least_direct_gap_with_spin_orbit_eV": 2.24, "dimensions_of_bonding": 3, "is_polar": false, "nearest_neighbours_Å": {"Au–F": 1.9, "Rb–F": 2.92}, "neighbours": {"Rb": "10 F at 2.92 to 3.16 Å [2 more F at 3.62 Å]", "Au": "5 F (4 at 1.90 to 2.01 and 1 at 2.77 Å) [AuF₄ square; 1 more F at 2.98 Å]", "F1": "2 Au at 2.01 Å (126° apart)", "F2": "1 Au at 1.90 Å and 2 Rb at 2.92 and 3.04 Å", "F3": "2 Au at 1.92 and 2.77 Å and 1 Rb at 3.02 Å", "F4": "1 Au at 1.93 Å and 2 Rb at 3.02 and 3.16 Å"}, "shortest_distances_of_other_pairs_Å": {"Au–Au": 3.52}, "lowest_mixture_of_other_formulas": [{"formula": "RbAuF4", "space_group": "I4/mcm", "share_of_atoms": 0.6, "formation_energy_eV_per_atom": -1.954, "structure_is_from": "the Materials Project"}, {"formula": "AuF3", "space_group": "P6_122", "share_of_atoms": 0.4, "formation_energy_eV_per_atom": -1.152, "structure_is_from": "the Materials Project"}], "energy_above_that_mixture_meV_per_atom": 2}, "notes_on_the_results": {"notes": ["Through its 5 F, Au shares corners with 3 Au (Au–F–Au 126 to 131°). That count leaves out Rb.", "No moments survive from a start with parallel spins.", "The band gap is indirect, from Γ to the zone-boundary point k = (0.5, 0.5, 0). The least direct gap lies at a point near k = (0.48, 0, −0.05). Here k is in the reciprocal axes of the conventional cell."]}, "run_times": {"relaxation_and_ground_state": ["The learned potential PET-MAD, first guess at the structure, which DFT may not use (20 atoms): 9 s on 4 vCPUs (AMD EPYC).", "Our DFT code, r²SCAN single point, 2 runs (20 atoms): 6 s (24 k-points) and 26 s (32 k-points, spin-polarised) on 4 vCPUs.", "Our DFT code, r²SCAN single point (20 atoms, 120 k-points): 7 s on 16 vCPUs (AMD EPYC).", "Our DFT code, r²SCAN relaxation (20 atoms, 32 k-points, 8 steps): 9 s on 16 vCPUs (AMD EPYC).", "Our DFT code, r²SCAN single point with band energies, 3 runs (20 atoms, 3×3×3 k-mesh): from 10 s (bands at 30 k-points) to 14 s (bands at 55 k-points) on 16 vCPUs (Intel Xeon), summing to 38 s.", "Our DFT code, r²SCAN+SOC single point with band energies, 2 runs (20 atoms, 24 k-points): 10 s (bands at 13 k-points) and 20 s (with a search for the band edges over many further k-points) on 16 vCPUs.", "Together these used 25 vCPU-minutes."]}}